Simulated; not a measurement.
{"formula": "La2Cu2Si", "space_group": "Cmmm", "property": "relaxed structure and formation energy", "method": {"name": "r²SCAN", "program": "dft", "known_error": "On alloys and other crystals with few anions or none in our tests, it missed measured formation enthalpies by 0.05 eV per atom and volumes by 1.5% on average. Its competing phases and elements may have used any of our builds. Put on one zero, their energies agreed within 0.13 meV per atom in nine of ten, but about one magnetic run in fifty ended in another state."}, "notes": ["The hull is built from a list of measured and predicted phases of these elements, in the same method. Most of those were relaxed by a learned potential and then loosely by DFT, which in a few left the potential's cell as it was.", "In our tests the cohesive energies of 22 transition metals missed by 0.4 eV per atom on average, and a compound carries its elements' errors in proportion.", "The states at the Fermi level are averaged over about 0.1 eV.", "The formation energy is relative to double hcp La, fcc Cu and diamond Si."], "values": {"formation_energy_eV_per_atom": -0.371, "energy_above_hull_meV_per_atom": 103, "cohesive_energy_eV_per_atom": 4.44, "band_gap_eV": 0.0, "states_at_fermi_level_per_eV_per_atom": 0.6, "unenhanced_sommerfeld_coefficient_mJ_per_K2_per_mol_of_atoms": 1.41, "density_g_per_cm3": 6.52, "volume_Å3_per_atom": 22.05, "magnetic_order": "none", "dimensions_of_bonding": 3, "is_polar": false, "nearest_neighbours_Å": {"Cu–Cu": 2.5, "Cu–Si": 2.63, "La–Cu": 3.08}, "neighbours": {"La": "6 Cu (4 at 3.08 and 2 at 3.19 Å), 3 La (1 at 3.09 and 2 at 4.00 Å) and 4 Si at 3.26 Å", "Cu": "2 Cu at 2.50 Å, 1 Si at 2.63 Å and 6 La (4 at 3.08 and 2 at 3.19 Å)", "Si": "2 Cu at 2.63 Å (180° apart) and 8 La at 3.26 Å"}, "shortest_distances_of_other_pairs_Å": {"Si–Si": 4.0}, "lowest_mixture_of_other_formulas": [{"formula": "LaCu2", "space_group": "P6/mmm", "share_of_atoms": 0.35, "formation_energy_eV_per_atom": -0.195, "structure_is_from": "the Materials Project"}, {"formula": "La11Cu4Si6", "space_group": "C2/m", "share_of_atoms": 0.35, "formation_energy_eV_per_atom": -0.586, "structure_is_by_analogy": true}, {"formula": "LaCuSi", "space_group": "P6_3/mmc", "share_of_atoms": 0.3, "formation_energy_eV_per_atom": -0.669, "structure_is_from": "the Materials Project"}], "energy_above_that_mixture_meV_per_atom": 103}, "structure": {"cell": {"a": 4.14, "b": 13.324, "c": 3.997}, "sites": [["La", "4i", 0, 0.1158, 0], ["Cu", "4j", 0, 0.3026, 0.5], ["Si", "2c", 0.5, 0, 0.5]], "relaxed_in": "r²SCAN", "before_relaxation": {"source": "a guess, made by putting other elements into a known structure and scaling its cell", "space_group": "Cmmm", "cell": {"a": 4.334, "b": 13.892, "c": 3.649}, "sites": [["La", "4i", 0, 0.1282, 0], ["Cu", "4j", 0, 0.296, 0.5], ["Si", "2c", 0.5, 0, 0.5]]}}, "notes_on_the_results": {"notes": ["DFT reaches this structure both by itself and after a learned potential has taken the relaxation's first steps. No distortion of lower symmetry was looked for, except any that an order of spins or orbitals brings, so the crystal may be unstable against one.", "Another structure of this formula, one from Alexandria in space group C2/m, lies 42 meV per atom below the crystal. That structure has a formation energy of −0.414 eV per atom and 23.2 Å³ per atom, and is listed with 10 atoms in its primitive cell. On its own mesh of k-points, that structure's gap is zero in r²SCAN.", "No lower state came from starting with parallel or opposed spins."]}, "run_times": {"relaxation_and_ground_state": ["The learned potential PET-MAD, first guess at the structure, which DFT may not use (5 atoms): 13 s on 4 vCPUs (AMD EPYC).", "r²SCAN single point, 11 runs: from 8 s (5 atoms, 288 k-points, light settings) to 22 s (10 atoms, 144 k-points, spin-polarised, light settings) on 4 vCPUs (AMD EPYC), summing to 2.7 min.", "r²SCAN single point (10 atoms, 144 k-points, spin-polarised, light settings): 9 s on 16 vCPUs (AMD EPYC).", "r²SCAN relaxation, 4 runs (5 atoms): from 11 s (128 k-points, 3 steps) to 26 s (120 k-points, spin-polarised, 9 steps) on 4 vCPUs (AMD EPYC), summing to 74 s.", "r²SCAN single point with band energies (5 atoms, 400 k-points, bands at 351 k-points): 19 s on 4 vCPUs (AMD EPYC).", "Together these used 20 vCPU-minutes."]}}